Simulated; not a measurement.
{"formula": "Ca6AlSb2", "space_group": "P-62m", "property": "orbital make-up of the electronic states", "method": {"name": "r²SCAN+rVV10, with Löwdin's projections of the states", "program": "our DFT code", "known_error": "In our tests on 61 crystals, our DFT code and VASP agreed within 0.05 eV on a centre and 1 point on a share nine times in ten, but another choice of orbitals often changes a share by 10 to 60% of itself, and typically moves a centre by 0.1 eV, or by 0.3 for an early metal's d and 0.7 for a metal's p."}, "notes": ["Our DFT code projects the states on free atoms' orbitals, made orthogonal by Löwdin's method, and our own script averages over energy, so counts and shares are approximate.", "A shell's centre is the mean energy of the middle 80% of its filled states, over all its element's atoms, and its marks are the means around their 10% and 90% points. Its count includes its share of the bonds, so a formally empty shell has one too.", "Energies are from the Fermi level, and states are counted down to −17 eV. A shell may have gaps between its marks, so its centre is a mean and needn't be a level. Weight in a distant band can pull a mark far out, and the centre too.", "Densities of states are of both spins, and are converged to about 5%, except beside narrow peaks and in dips. Those at the Fermi level are averaged over about 0.1 eV, so beside a steep edge they take in its tail.", "The rest of the states lies in shells that aren't named, such as most elements' outer s, or in no orbital, as between the atoms. Most metals' empty p shells aren't projected on, so their neighbours' counts and shares take in part of that weight.", "The empty d shell of Ca is projected on for the shares, and not for the counts.", "The d shell of Ca is wide enough to take in part of the neighbours' states, so its weight at the Fermi level can be too high.", "These states are calculated without spin–orbit coupling, which would split Sb 5p."], "caution": "The crystal's structure or ground state is in some doubt; see the notes after the results.", "structure": {"cell": {"a": 8.218, "c": 4.81}, "sites": [["Ca", "3f", 0.4116, 0, 0], ["Ca", "3g", 0.7497, 0, 0.5], ["Al", "1a", 0, 0, 0], ["Sb", "2d", "1/3", "2/3", 0.5]], "relaxed_in": "r²SCAN+rVV10", "starting_structure": "a calculated one from the Alexandria database"}, "values": {"filled_shells": {"Al 3p": {"electrons_per_atom": 3.9, "centre_eV": -1.28, "lower_mark_eV": -2.4, "upper_mark_eV": -0.6}, "Sb 5s": {"electrons_per_atom": 1.8, "centre_eV": -9.65, "lower_mark_eV": -9.9, "upper_mark_eV": -8.4}, "Sb 5p": {"electrons_per_atom": 4.9, "centre_eV": -2.82, "lower_mark_eV": -3.7, "upper_mark_eV": -1.7}}, "states_at_the_fermi_level_per_eV_per_atom": 0.34, "mean_states_per_eV_per_atom_in_ranges_from_the_fermi_level": {"−1.5 to 0 eV": 0.44, "−0.3 to 0 eV": 0.34, "0 to 0.3 eV": 0.43, "0 to 1.5 eV": 0.91}, "shares_at_the_fermi_level_percent": {"Ca 3d": 68, "Al 3p": 4, "Sb 5p": 3, "the rest": 24}, "states_at_the_fermi_level_per_eV_per_atom_of_its_element": {"Ca 3d": 0.34, "Al 3p": 0.12, "Sb 5s": 0.004, "Sb 5p": 0.047}}, "ground_state": {"method": "r²SCAN+rVV10", "program": "our DFT code", "energy_above_hull_meV_per_atom": 30, "magnetic_order": "ferromagnetic", "kind_of_order_is_decided_in_this_method": false}, "notes_on_the_results": {"notes": ["Within 1.5 eV of the Fermi level the density of states, per eV and atom and averaged over about 0.1 eV, is highest (1.29) at −1.20 eV. It stays above half of that from −1.48 to −1.07 eV. Within 1.5 eV of the Fermi level it is lowest (0.10) at −0.80 eV.", "The remaining notes are on the crystal's structure and ground state.", "The magnetic order is undecided, since a rougher run with opposed spins, which are slight within the atomic spheres, ended near or below parallel spins and wasn't followed up. DFT often gives a metal weak moments that the real one lacks, so this one's may not be real."]}, "run_times": {"this_property": ["Our DFT code, r²SCAN+rVV10 single point with density of states, 2 runs (9 atoms, 200 k-points, 1,134-point k-mesh for the density of states, spin-polarised): 70 to 81 s each on 16 vCPUs (AMD EPYC).", "Of these, the runs added for the analysis of the shells (methods run: r²SCAN+rVV10) used 22 vCPU-minutes.", "Of these, the runs added for the analysis of the Fermi level (methods run: r²SCAN+rVV10) used 19 vCPU-minutes.", "A calculation may also rest on runs that weren't added for it."]}}